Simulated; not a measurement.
{"formula": "BaRhInSn", "space_group": "R3m", "property": "plasma frequency and Fermi velocity", "method": {"name": "r²SCAN", "program": "The DFT code and BoltzTraP2 26.3.1", "known_error": "In our tests on 28 metals, its plasma frequencies missed the measured ones by 13% in the median and were mostly too high, most of all in the magnets Fe and FeSn, at 1.7 and 2.6 times the measured."}, "notes": ["BoltzTraP2 interpolated the bands from 208 irreducible k-points. The sums over the Fermi surface are at 300 K, without spin–orbit coupling. The plasma frequency is Drude's, unscreened. All electrons are taken to have one mean free path λ, which isn't calculated. Correlations that make electrons heavier are left out."], "values": {"plasma_frequency_eV": 4.27, "rms_fermi_velocity_1e5_m_per_s": 5.75, "resistivity_times_mean_free_path_1e-16_ohm_m2": 16.1, "lowest_plasma_frequency_eV": 3.53, "highest_plasma_frequency_eV": 4.59, "resistivity_times_mean_free_path_along_best_axis_1e-16_ohm_m2": 14.5, "resistivity_times_mean_free_path_along_worst_axis_1e-16_ohm_m2": 20.6}, "structure": {"cell": {"a": 4.621, "c": 18.451}, "sites": [["Ba", "3a", 0, 0, 0], ["Rh", "3a", 0, 0, 0.1777], ["In", "3a", 0, 0, 0.7965], ["Sn", "3a", 0, 0, 0.5419]], "relaxed_in": "r²SCAN", "starting_structure": "a calculated one from the Alexandria database"}, "ground_state": {"method": "r²SCAN", "program": "dft", "energy_above_hull_meV_per_atom": 125, "magnetic_order": "none"}, "notes_on_the_results": {"notes": ["The plasma frequency is 4.59 eV in the ab plane and 3.53 along c, with a root mean square of 4.27. On their own k-mesh, these sums have 0.60 states per eV and atom at the Fermi level.", "The resistivity times λ is 14.5 × 10⁻¹⁶ Ω m² in the ab plane and 20.6 along c, with a harmonic mean of 16.1."]}, "run_times": {"this_property": ["r²SCAN single point with band energies, 3 runs (4 atoms, 500 k-points): from 19 s (bands at 80 k-points) to 32 s (bands at 320 k-points) on 4 vCPUs (Intel Xeon), summing to 80 s.", "BoltzTraP2, band interpolation and Boltzmann transport, 2 runs (4 atoms, 3 bands): 7 s (208 irreducible k-points) and 8 s (80 irreducible k-points) on 4 vCPUs (AMD EPYC).", "Together these used 6.3 vCPU-minutes."]}}